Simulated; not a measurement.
{"formula": "Sc2GaSb", "space_group": "Cmcm", "property": "electric field gradients and quadrupole couplings", "method": {"name": "r²SCAN", "program": "dft", "known_error": "In our tests on 74 crystals, 83 quadrupole couplings of various elements lay typically 10% from the measured ones, and within 25% four times in five, though small ones can be far off."}, "notes": ["The gradients are for atoms at rest. Vzz is the tensor's principal value of largest size. A coupling is the size of eQVzz/h, for the isotope's tabulated quadrupole moment Q (Stone, IAEA, INDC(NDS)-0833, 2021). A site's number counts its element's sites in the structure's order.", "Spin–orbit coupling is left out, which can move the gradients at and beside Sb. In our tests it moved some heavy elements' by next to nothing, and Bi's in Bi₂Se₃ by over half."], "caution": "Some of these results are doubtful; see the notes after them.", "structure": {"cell": {"a": 4.155, "b": 21.854, "c": 4.024}, "sites": [["Sc", "4c", 0, 0.0583, 0.25], ["Sc", "4c", 0, 0.324, 0.25], ["Ga", "4c", 0, 0.4621, 0.25], ["Sb", "4c", 0, 0.1882, 0.25]], "relaxed_in": "r²SCAN", "starting_structure": "a calculated one from the Alexandria database"}, "values": {"sites": {"Sc1": {"Vzz_1e21_V_per_m2": -1.24, "asymmetry": 0.76, "isotope": "45Sc", "quadrupole_coupling_size_MHz": 6.59, "highest_NQR_line_MHz": 1.32}, "Sc2": {"Vzz_1e21_V_per_m2": 0.98, "asymmetry": 0.19, "isotope": "45Sc", "quadrupole_coupling_size_MHz": 5.21, "highest_NQR_line_MHz": 1.11}, "Ga": {"Vzz_1e21_V_per_m2": -4.08, "asymmetry": 0.73, "isotope": "69Ga", "quadrupole_coupling_size_MHz": 16.9, "highest_NQR_line_MHz": 9.14}, "Sb": {"Vzz_1e21_V_per_m2": -2.1, "asymmetry": 0.5, "Vzz_axis": "along b (towards a neighbouring Sc)", "isotope": "121Sb", "quadrupole_coupling_size_MHz": 27.6, "highest_NQR_line_MHz": 7.93}}}, "ground_state": {"method": "r²SCAN", "program": "dft", "energy_above_hull_meV_per_atom": 41, "magnetic_order": "none"}, "notes_on_the_results": {"notes": ["By Löwdin's projections, Sb's p orbital along the axis of Vzz holds 1.37 electrons, and the two across it 1.35 each on average. These counts move charge from anions to cations, so they compare only between sites with like neighbours, and to about 0.03 electron. In our tests an imbalance of under 0.2 electron followed the gradient poorly.", "At Sc1, Sc2 and Ga, a coarser mesh of k-points may change the gradient by up to a quarter, or by 0.04 × 10²¹ V/m² where it is small."]}, "run_times": {"this_property": ["r²SCAN single point with electric field gradients, 2 runs (8 atoms): 11 s (990 k-points) and 22 s (2,340 k-points) on 16 vCPUs (AMD EPYC).", "r²SCAN single point (8 atoms, 480 k-points): 33 s on 4 vCPUs (AMD EPYC).", "Together these used 11 vCPU-minutes."]}}